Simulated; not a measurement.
{"formula": "K4P2Se6·4H2O", "space_group": "Cmce", "property": "effective masses", "method": {"name": "r²SCAN without spin–orbit coupling or phonons, as the bare bands' conductivity masses, averaged over each edge's carriers at 300 K", "program": "The DFT code and BoltzTraP2 26.3.1", "known_error": "We have no test on bands as narrow as its holes', whose masses depend strongly on the functional, and whose real carriers often hop as small polarons, while in our tests the electrons' masses of 12 semiconductors were 8% off HSE06's."}, "notes": ["A carrier's mass is the harmonic mean over directions.", "The distance to the next band is the least at one k-point, among the states within 0.1 eV of the edge.", "Coordinates of k are in the reciprocal axes of the conventional cell.", "The remaining notes are on the crystal's structure and ground state.", "The gap in r²SCAN is typically 20 to 30% too narrow, by our tests."], "structure": {"cell": {"a": 11.804, "b": 12.677, "c": 11.904}, "sites": [["K", "8e", 0.25, 0.1599, 0.25], ["K", "8f", 0, 0.0345, 0.6399], ["H", "16g", 0.1113, 0.1874, 0.477], ["H", "16g", 0.2059, 0.1059, 0.4966], ["P", "8f", 0, 0.0833, 0.9634], ["O", "16g", 0.1371, 0.1182, 0.452], ["Se", "8f", 0, 0.1892, 0.1089], ["Se", "16g", 0.1542, 0.0953, 0.8617]], "relaxed_in": "r²SCAN", "starting_structure": "a calculated one from the Materials Project"}, "values": {"electron_mass_mₑ": 0.69, "electron_masses_by_direction_mₑ": {"along a": 0.43, "along c": 0.53, "along b": 8.0}, "electron_density_of_states_mass_mₑ": 1.1, "effective_density_of_conduction_states_at_300_K_per_cm3": 2.8e+19, "conduction_bottom_at": "zone-boundary point k = (0, 1, 0)", "distance_to_the_next_conduction_band_eV": 0.26, "hole_mass_mₑ": 3.6, "hole_masses_by_direction_mₑ": {"along a": 2.3, "along c": 3.1, "along b": 11}, "hole_density_of_states_mass_mₑ": 3.8, "effective_density_of_valence_states_at_300_K_per_cm3": 1.9e+20, "valence_top_at": "Γ", "distance_to_the_next_valence_band_eV": 0.0}, "ground_state": {"method": "r²SCAN", "program": "dft", "energy_above_hull_meV_per_atom": 0, "magnetic_order": "none"}, "run_times": {"this_property": ["r²SCAN single point with band energies, 6 runs (48 atoms, 16 k-points): from 16 s (bands at 18 k-points) to 2.2 min (bands at 320 k-points) on 16 vCPUs (AMD EPYC), summing to 8.2 min.", "BoltzTraP2, band interpolation and Boltzmann transport (48 atoms, 10 bands, 484 irreducible k-points): 7 s on 4 vCPUs (AMD EPYC).", "Together these used 2.2 vCPU-hours."]}}